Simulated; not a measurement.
{"formula": "Ag2Nb(S2)(P2S6)", "space_group": "Pnma", "property": "the band gap in the modified Becke–Johnson potential, a semilocal stand-in for a hybrid", "method": {"name": "the mBJ potential, starting from the crystal as relaxed in r²SCAN", "program": "VASP 6.6.1", "run_in": "mBJ", "in_general": "Tran and Blaha's potential (2009) is made for gaps. It is self-consistent on the ground state's structure and magnetic order, without spin–orbit coupling. In our tests against measured gaps, it erred by 0.2 eV without bias for 29 common s–p semiconductors, where r²SCAN was 0.55 too low. mBJ averaged 0.7 too low for wide-gap insulators, 0.4 for empty d shells and 1.3 for copper(I). Open d shells can be far off. VASP gives the potential and its levels, and our own scripts find the band edges.", "caveats": ["The authors of mBJ fitted its two parameters to the measured band gaps of 23 solids, and this crystal may have been among them."]}, "structure": {"cell": {"a": 12.395, "b": 26.633, "c": 6.813}, "sites": [["Ag", "8d", 0.0819, 0.0552, -0.0039], ["Ag", "8d", 0.1559, 0.0395, 0.5436], ["Nb", "8d", 0.1385, 0.696, 0.9753], ["P", "8d", 0.1128, 0.6064, 0.3172], ["P", "8d", 0.1646, 0.6073, 0.6352], ["S", "4c", 0.0268, 0.25, 0.049], ["S", "4c", 0.1963, 0.25, 0.5051], ["S", "4c", 0.2911, 0.25, 0.7453], ["S", "4c", 0.4335, 0.25, 0.2084], ["S", "8d", 0.0136, 0.6644, 0.2591], ["S", "8d", 0.0284, 0.6215, 0.7892], ["S", "8d", 0.0373, 0.538, 0.2902], ["S", "8d", 0.2469, 0.541, 0.6813], ["S", "8d", 0.2373, 0.166, 0.1872], ["S", "8d", 0.2475, 0.6206, 0.1576]], "relaxed_in": "r²SCAN", "starting_structure": "a measured one from the Crystallography Open Database"}, "values": {"band_gap_in_mBJ_in_eV": 2.14, "excess_of_the_least_direct_gap_over_the_band_gap_in_mBJ_in_eV": 0.01}, "notes_on_the_results": {"notes": ["Band gap in mBJ, by VASP, on the structure that r²SCAN gave: 2.14 eV, indirect, from Γ to a point near k = (0, 0, 0.17). At their nearest, the two edges' k-points lie 0.15 Å⁻¹ apart. The least direct gap is 2.15 eV, at Γ. Here k is in the reciprocal axes of the conventional cell.", "The potential's strength c, which follows from the cell's mean of |∇ρ|/ρ, is 1.27. Becke and Johnson's own potential has c = 1.", "Band gap in r²SCAN itself, by our DFT code in the ground state: 1.91 eV, indirect, from Γ to a point near k = (0, 0, 0.17)."]}, "run_times": {"this_calculation": ["VASP, mBJ ground state and band-edge search (104 atoms, 6 k-points): 6.5 h on 60 vCPUs (AMD EPYC)."]}}